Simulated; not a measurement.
{"formula": "Al2Se3", "space_group": "Cc", "property": "phonon spectrum", "method": {"name": "harmonic phonons by finite displacements in r²SCAN+rVV10", "program": "The DFT code for the forces and phonopy 4.13 for the interpolation, with our own scripts for the force constants and sums", "known_error": "In our tests of r²SCAN on insulators without moments, the highest optical frequency at Γ, without any longitudinal shift, was typically 1.3% from the measured one (91 crystals) and the entropy at 298 K 1.2% (62), with nine in ten within about 6 and 4%, but one soft polar mode was 30% too low."}, "notes": ["The force constants are from frozen waves at 6 distinct wavevectors, on a superlattice that is at least 13 Å across.", "The LO–TO splitting is from Born charges and ε∞ found by perturbation theory with r²SCAN.", "The optical frequencies at Γ are without the shift of the longitudinal modes.", "The sums over the modes are given whether or not the crystal survives to each temperature, and leave out anharmonicity and thermal expansion.", "An instability between the calculated wavevectors could be missed, as could a weak one to a uniform strain.", "The Debye temperature is that of a Debye spectrum with the same mean frequency, and can lie far from the usual one, which rests on the sound waves.", "The dispersion's lines are in the reciprocal axes of the conventional cell, and run from Γ up to the wave that doubles the primitive cell. A point with * is interpolated, which is least sure for the lowest branches, and can make a real mode imaginary. At ζ = 0 the longitudinal modes have their shift for that direction.", "Wavevectors q are in the reciprocal axes of the conventional cell. After ≡ comes the shortest equivalent one.", "The remaining notes are on the crystal's structure and ground state.", "A crystal with this formula and space group has been made, but this one began from another, predicted structure, and needn't have the same arrangement of atoms.", "The gap in r²SCAN+rVV10 is typically 20 to 30% too narrow, by our tests."], "caution": "The crystal's structure or ground state is in some doubt; see the notes after the results.", "structure": {"cell": {"a": 6.68, "b": 11.725, "c": 6.656, "beta": 108.64}, "sites": [["Al", "4a", 0, 0.0847, 0], ["Al", "4a", 0.0314, 0.2525, 0.5026], ["Se", "4a", 0.1352, 0.4152, 0.3644], ["Se", "4a", 0.1457, 0.2542, 0.8877], ["Se", "4a", 0.1586, 0.0792, 0.3837]], "relaxed_in": "r²SCAN+rVV10", "starting_structure": "a calculated one from the Alexandria database"}, "values": {"has_imaginary_modes": false, "highest_frequency_cm-1": 442, "optical_frequencies_at_gamma_cm-1": [65, 66, 76, 90, 107, 107, 113, 119, 139, 140, 144, 158, 201, 206, 207, 301, 306, 309, 316, 317, 342, 353, 366, 390, 392, 413, 423], "highest_longitudinal_frequency_at_gamma_cm-1": 441, "frequencies_at_zone_boundary_cm-1": {"q = (0, 0, 1/2)": [47, 47, 57, 57, 77, 77, 105, 105, 111, 111, 127, 127, 141, 141, 166, 166, 209, 209, 301, 301, 315, 315, 345, 345, 365, 365, 394, 394, 423, 423], "q = (1, 0, 0) ≡ (0, 1, 0)": [48, 55, 60, 65, 81, 83, 91, 98, 100, 107, 116, 119, 136, 137, 166, 192, 201, 209, 303, 304, 309, 312, 331, 354, 356, 372, 393, 417, 424, 433], "q = (1/2, 1/2, 0)": [49, 56, 65, 75, 87, 90, 92, 95, 108, 109, 118, 126, 135, 142, 165, 182, 198, 200, 303, 308, 310, 312, 326, 354, 357, 360, 396, 406, 422, 441], "q = (1/2, 1/2, 1/2)": [60, 63, 68, 74, 83, 85, 92, 94, 101, 109, 111, 118, 123, 136, 174, 183, 203, 205, 302, 303, 307, 310, 333, 349, 363, 378, 403, 412, 424, 438], "q = (1, 0, 1/2) ≡ (0, 1, 1/2)": [65, 65, 76, 76, 90, 90, 96, 96, 108, 108, 115, 115, 132, 132, 181, 181, 194, 194, 301, 301, 307, 307, 351, 351, 361, 361, 400, 400, 430, 430]}, "dispersion_cm-1": {"(ζ, 0, 0)": {"ζ = 0": [0, 0, 0, 65, 66, 75, 90, 107, 108, 113, 119, 139, 140, 144, 158, 201, 206, 207, 304, 305, 315, 316, 326, 342, 353, 366, 390, 413, 413, 441], "ζ = 1/2*": [46, 56, 70, 75, 79, 83, 98, 99, 110, 112, 115, 123, 140, 142, 167, 181, 198, 201, 303, 308, 311, 311, 326, 352, 358, 359, 397, 405, 421, 441], "ζ = 1": [48, 55, 60, 65, 81, 83, 91, 98, 100, 107, 116, 119, 136, 137, 166, 192, 201, 209, 303, 304, 309, 312, 331, 354, 356, 372, 393, 417, 424, 433]}, "(0, ζ, 0)": {"ζ = 0": [0, 0, 0, 65, 66, 76, 90, 107, 107, 114, 119, 140, 140, 144, 158, 201, 206, 207, 301, 306, 309, 317, 327, 353, 358, 369, 392, 408, 422, 423], "ζ = 1/2*": [27, 42, 55, 66, 71, 77, 90, 98, 105, 112, 116, 132, 133, 142, 163, 198, 202, 209, 300, 306, 309, 315, 330, 354, 359, 368, 392, 415, 421, 429], "ζ = 1": [48, 55, 60, 65, 81, 83, 91, 98, 100, 107, 116, 119, 136, 137, 166, 192, 201, 209, 303, 304, 309, 312, 331, 354, 356, 372, 393, 417, 424, 433]}, "(0, 0, ζ)": {"ζ = 0": [0, 0, 0, 65, 68, 75, 92, 107, 107, 113, 119, 139, 140, 144, 159, 201, 206, 207, 301, 305, 315, 316, 342, 348, 363, 366, 390, 392, 413, 433], "ζ = 1/4*": [28, 31, 59, 61, 70, 75, 90, 109, 110, 114, 125, 130, 133, 147, 158, 189, 207, 208, 300, 304, 315, 317, 343, 346, 364, 367, 392, 393, 415, 430], "ζ = 1/2": [47, 47, 57, 57, 77, 77, 105, 105, 111, 111, 127, 127, 141, 141, 166, 166, 209, 209, 301, 301, 315, 315, 345, 345, 365, 365, 394, 394, 423, 423]}}, "density_of_states": {"bin_width_cm-1": 25, "percent_of_modes": [0, 2, 11, 12, 14, 7, 3, 6, 4, 0, 0, 1, 12, 5, 8, 3, 6, 4]}, "mean_frequency_cm-1": 213, "mean_frequency_by_element_cm-1": {"Al": 311, "Se": 147}, "debye_temperature_of_the_mean_frequency_K": 408, "widest_gap_cm-1": 88, "branch_groups": [{"branches": 14, "range_cm-1": [0, 148], "kinetic_energy_percent": {"Se": 85, "Al": 15}}, {"branches": 4, "range_cm-1": [155, 210], "kinetic_energy_percent": {"Se": 96}}, {"branches": 4, "range_cm-1": [298, 318], "kinetic_energy_percent": {"Al": 74, "Se": 26}}, {"branches": 4, "range_cm-1": [325, 378], "kinetic_energy_percent": {"Al": 85, "Se": 15}}, {"branches": 4, "range_cm-1": [389, 442], "kinetic_energy_percent": {"Al": 83, "Se": 17}}], "zero_point_energy_meV_per_atom": 39.6, "vibrational_free_energy_meV_per_atom": {"50 K": 39, "100 K": 35, "200 K": 18, "298 K": -10, "600 K": -135, "1000 K": -360}, "vibrational_entropy_J_per_K_mol_atoms": {"50 K": 3.8, "100 K": 10.9, "200 K": 22.5, "298 K": 31.0, "600 K": 47.4, "1000 K": 59.9}, "isochoric_heat_capacity_J_per_K_mol_atoms": {"50 K": 7.1, "100 K": 13.4, "200 K": 19.9, "298 K": 22.3, "600 K": 24.2, "1000 K": 24.7}, "isochoric_specific_heat_at_298_K_J_per_g_K": 0.384, "mean_on_site_force_constant_N_per_m": {"Al": 174, "Se": 139}, "rms_displacement_along_one_axis_at_298_K_Å": {"Al": 0.102, "Se": 0.105}, "rms_displacement_along_one_axis_at_0_K_Å": {"Al": 0.053, "Se": 0.045}, "rms_displacement_by_axis_at_298_K_Å": {"Al": {"a": 0.103, "b": 0.103, "c": 0.1}, "Se": {"a": 0.103, "b": 0.104, "c": 0.108}}}, "measured": ["Measured: heat capacity 118 J/(mol K) (monoclinic, 298.15 K).", "Measured: standard entropy 154.8 J/(mol K) (monoclinic, 298.15 K)."], "ground_state": {"method": "r²SCAN+rVV10", "program": "dft", "energy_above_hull_meV_per_atom": 5, "magnetic_order": "none"}, "notes_on_the_results": {"notes": ["The zone's boundary is listed only where a wave doubles the cell. The softest mode there has 84% of its kinetic energy on Se and 16% on Al. Se moves furthest.", "The remaining notes are on the crystal's structure and ground state.", "The crystal lies 5 meV per atom above another structure of this formula, one built by analogy with a form of GaCrSe₃, in space group Pnma."]}, "run_times": {"this_property": ["r²SCAN+rVV10 single point (10 atoms, 128 k-points): 19 s on 4 vCPUs (AMD EPYC).", "r²SCAN+rVV10 single point, 137 runs: from 8 s (10 atoms, 128 k-points) to 1.7 min (20 atoms, 64 k-points) on 16 vCPUs, summing to 55 min.", "r²SCAN DFPT permittivity and Born charges with their ground state (10 atoms, 4×4×4 k-mesh, further k-points of its own for the field's response): 52 s on 16 vCPUs (Intel Xeon).", "phonopy, phonon spectrum and thermal properties from given force constants (10 atoms): 4 s on 4 vCPUs (AMD EPYC).", "phonopy, phonon density of states from given force constants (10 atoms): 3 s on 4 vCPUs (AMD EPYC).", "phonopy, phonon dispersion from given force constants (10 atoms): 2 s on 4 vCPUs (AMD EPYC).", "Together these used 15 vCPU-hours."]}}